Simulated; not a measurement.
{"formula": "TaRu3Si2", "space_group": "P4/mmm", "property": "Mössbauer parameters", "of": {"nucleus": "99Ru"}, "method": {"name": "r²SCAN", "program": "dft", "known_error": "In our tests its isomer shifts missed 11 measured ones by 0.06 mm/s on average, of a range of 1.9."}, "notes": ["The parameters are for atoms at rest. Velocities are for the γ ray of 89.4 keV. The coupling is eQVzz, for the excited level's tabulated quadrupole moment Q of +231 mb (Stone, IAEA, INDC(NDS)-0833, 2021). A site's number counts its element's sites in the structure's order.", "The isomer shift is against Ru metal, from the density at the nucleus by a straight line that is fitted to the measured shifts of 11 sites. Four of those are complex ions, which we calculated in salts of our own choice. We haven't compared this nucleus's calculated couplings with measured ones.", "Spin–orbit coupling is left out, which can move the gradients at and beside Ta. In our tests it moved some heavy elements' by next to nothing, and Bi's in Bi₂Se₃ by over half."], "values": {"sites": {"Ru1": {"isomer_shift_mm_per_s": -0.47, "quadrupole_coupling_mm_per_s": -0.25, "Vzz_1e21_V_per_m2": -3.18, "asymmetry": 0, "Vzz_axis": "along c"}, "Ru2": {"isomer_shift_mm_per_s": -0.21, "quadrupole_coupling_mm_per_s": -0.07, "Vzz_1e21_V_per_m2": -0.84, "asymmetry": 0, "Vzz_axis": "along c"}}, "mean_isomer_shift_mm_per_s": -0.3}, "structure": {"cell": {"a": 2.918, "c": 9.458}, "sites": [["Ta", "1a", 0, 0, 0], ["Ru", "1d", 0.5, 0.5, 0.5], ["Ru", "2h", 0.5, 0.5, 0.1968], ["Si", "2g", 0, 0, 0.3418]], "relaxed_in": "r²SCAN", "starting_structure": "a calculated one from the Alexandria database"}, "ground_state": {"method": "r²SCAN", "program": "dft", "energy_above_hull_meV_per_atom": 36, "magnetic_order": "none"}, "notes_on_the_results": {"notes": ["By Löwdin's projections, Ru1's d orbitals hold 7.58 electrons, and dxy + dx²−y² − (dxz + dyz)/2 − dz² is 0.00, with z along the axis of Vzz; Ru2's d orbitals hold 7.48 electrons, and dxy + dx²−y² − (dxz + dyz)/2 − dz² is −0.02, with z along the axis of Vzz. These counts move charge from anions to cations, so they compare only between sites with like neighbours, and to about 0.03 electron. A positive imbalance makes Vzz more positive, but uneven p orbitals, which aren't counted, often outweigh it."]}, "run_times": {"this_property": ["r²SCAN single point with electric field gradients (6 atoms, 4,704 k-points): 10 s on 16 vCPUs (AMD EPYC).", "r²SCAN single point with electric field gradients (6 atoms, 2,312 k-points): 15 s on 4 vCPUs (AMD EPYC).", "r²SCAN single point (6 atoms, 1,152 k-points): 15 s on 4 vCPUs (AMD EPYC).", "Together these used 4.7 vCPU-minutes."]}}